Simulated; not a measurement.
{"material": "Ru(0001) on AlF₃(10−10) (rhombohedral trifluoride structure)", "family": "metal films on oxides and halides", "design": {"metal": "Ru(0001)", "substrate": "AlF3(10-10)"}, "interface": "Ru(0001) on AlF₃(10−10) (rhombohedral trifluoride structure)", "metal_structure": "hcp", "model": "A clean film on a clean face, at 0 K. It is strained to a common cell with at least six of its atoms to a layer, and never to a smaller one or a multiple of that, even where the two lattices match, so it usually meets the face at many different sites. The work of adhesion is the work to part them, or twice the metal's surface energy if that is less. The contact angle follows from it by the Young–Dupré equation.", "method": "r²SCAN+rVV10 with PAW at 450 eV, in the DFT code. The learned potential PET-MAD searched for the face's reconstruction and the film's placing, and DFT relaxed the lowest that it found, with the ceramic's lower half held and the film's outer layers rigid. There is no dipole correction. Each material's crystal and surface energy, and an insulator's band edges, were calculated once beforehand, and aren't among this design's timed runs.", "check_against_measurements": {"summary": "The work of adhesion was compared with published wetting, mostly read at second hand (Harding 1970, Ogino 1973, Li 1992, Gladkikh 2015, and others). Nearly all is of liquid drops, whose works were divided by 0.78, the median ratio of the liquids' measured tensions to the calculated surface energies. On 46 pairs, changes were 0.73 J/m² off, against 0.84 for predicting none, but changes of substrate alone were no better than predicting none, and Fe, Co and Ni on silica came out about 1 J/m² too low. So the least change is supported only for a change of metal. A single contact angle, fitted to all pairs, does better, at 0.60. Pairs that reacted in the laboratory were left out, though some are allowed here, such as Ti on MgO. The angle was not scored, and the height and the barrier are unchecked. Three pairs that were found later, on Y₂O₃ and BaTiO₃, were missed by 0.4 to 0.6 J/m², and leave those figures nearly as they are. Only 16 of the listed crystals were compared, so the rest are unchecked, as are films of Sb, Bi and compounds.", "properties": {"work of adhesion": {"bar": "missed, with an error in a change of 0.73 J/m² where at most 0.45 was allowed, and 73% of signs right where 80% were needed", "least_change_taken_as_resolved": "0.8 J/m²"}}, "failed": {"a work of adhesion's change between two substrates": "an error in a change of 0.68 J/m², against a bar of 0.45 and 0.60 for predicting no change"}}, "known_limit": "The work to part is the strained film's, while the metal's surface energy is the unstrained one. The contact angle, the cap on the work of adhesion and any interface energy therefore mix the two, and may be biased where the strain changes the film's area by over 5%, as it does in this cell. The size of that bias wasn't calculated.", "work_of_adhesion_J_per_m2": 0.21, "work_to_part_J_per_m2": 0.21, "work_to_part_before_sides_relax_J_per_m2": 0.21, "work_to_part_by_PET_MAD_J_per_m2": 0.01, "given_back_as_sides_relax_J_per_m2": {"film": 0.0, "ceramic": 0.0}, "contact_angle_degrees": 159, "metal_surface_energy_J_per_m2": 3.24, "ceramic_surface_energy_mean_of_both_faces_J_per_m2": 1.28, "first_layer_above_highest_ceramic_atom_angstrom": 2.98, "first_layer_to_nearest_ceramic_atom": {"Ru–F": {"least_angstrom": 2.99, "mean_angstrom": 3.72, "film_atoms": 18, "film_atoms_near_the_least": 4, "near_means_within_angstrom": 0.35}, "Ru–Al": {"least_angstrom": 4.46, "mean_angstrom": 4.89, "film_atoms": 18, "film_atoms_near_the_least": 9, "near_means_within_angstrom": 0.35}}, "in_the_top_angstrom_of_a_cell_of_the_bare_face": "2 F", "area_angstrom2": 120.0, "film_principal_strains": [0.0298, 0.0284], "angle_as_laid_between_film_shortest_in_plane_bond_and_face_shortest_repeat_degrees": 30.0, "k_mesh": [5, 1, 1], "electron_barrier_with_HSE06_edges_eV": 2.68, "ceramic_HSE06_gap_on_its_mesh_eV": 10.71, "barrier_range_over_the_middle_atoms_eV": 0.55, "barrier_definition": "The bulk's HSE06 conduction edge, lined up on the electrostatic potential at the slab's middle atoms, less the slab's r²SCAN+rVV10 Fermi level. The range is the span of those atoms' line-ups. That span is between single sites of a thin, relaxed slab, and isn't the mean's error. In 173 test designs the innermost atoms alone moved the mean by at most about 0.25 eV.", "bulk_HSE06_and_r2SCAN_edges_seconds_on_16_CPUs": 45, "crystals": ["AlF₃ is indexed in R-3c, with a = 4.802 Å, c = 12.491 Å, as DFT relaxed it. It started from the Crystallography Open Database's entry 1000467, which PET-MAD relaxed first."], "structure_relaxed_by_PET_MAD": {"cell_angstrom": [[-1.723, 4.482, 0.0], [-23.319, -8.964, 0.0], [0.0, 0.0, 29.64]], "elements": ["F", "F", "F", "F", "F", "F", "Al", "Al", "Al", "Al", "F", "F", "F", "F", "F", "F", "F", "F", "F", "F", "F", "F", "Al", "Al", "Al", "Al", "F", "F", "F", "F", "F", "F", "F", "F", "F", "F", "F", "F", "Al", "Al", "Al", "Al", "F", "F", "F", "F", "F", "F", "F", "F", "F", "F", "F", "F", "Al", "Al", "Al", "Al", "F", "F", "F", "F", "F", "F", "F", "F", "F", "F", "F", "F", "Al", "Al", "Al", "Al", "F", "F", "F", "F", "F", "F", "F", "F", "F", "F", "F", "F", "Al", "Al", "Al", "Al", "F", "F", "F", "F", "F", "F", "Ru", "Ru", "Ru", "Ru", "Ru", "Ru", "Ru", "Ru", "Ru", "Ru", "Ru", "Ru", "Ru", "Ru", "Ru", "Ru", "Ru", "Ru", "Ru", "Ru", "Ru", "Ru", "Ru", "Ru", "Ru", "Ru", "Ru", "Ru", "Ru", "Ru", "Ru", "Ru", "Ru", "Ru", "Ru", "Ru", "Ru", "Ru", "Ru", "Ru", "Ru", "Ru", "Ru", "Ru", "Ru", "Ru", "Ru", "Ru", "Ru", "Ru", "Ru", "Ru", "Ru", "Ru", "Ru", "Ru", "Ru", "Ru", "Ru", "Ru", "Ru", "Ru", "Ru", "Ru", "Ru", "Ru", "Ru", "Ru", "Ru", "Ru", "Ru", "Ru"], "positions_angstrom": [[-9.545, -3.097, 5.5], [-21.205, -7.579, 5.5], [-5.054, 2.615, 5.503], [-16.714, -1.867, 5.503], [-7.877, 0.176, 6.797], [-19.537, -4.306, 6.797], [-4.026, -1.445, 6.904], [-15.685, -5.927, 6.904], [-11.508, 0.614, 6.903], [-23.168, -3.868, 6.903], [-1.625, 1.316, 6.797], [-13.285, -3.166, 6.797], [-11.884, -1.04, 6.922], [-23.544, -5.522, 6.922], [-5.413, -0.468, 6.921], [-17.072, -4.95, 6.921], [-6.192, 1.727, 7.905], [-17.852, -2.755, 7.905], [-10.993, -3.19, 7.902], [-22.653, -7.672, 7.902], [-3.051, -0.632, 8.058], [-14.711, -5.113, 8.058], [-0.953, 2.166, 8.077], [-12.613, -2.316, 8.077], [-6.809, -0.006, 8.078], [-18.469, -4.488, 8.078], [-10.241, 0.665, 8.059], [-21.901, -3.817, 8.059], [-7.124, -1.751, 8.369], [-18.784, -6.233, 8.369], [-2.355, 3.25, 8.37], [-14.015, -1.231, 8.37], [-1.512, 0.986, 9.309], [-13.172, -3.496, 9.309], [-8.015, 0.495, 9.309], [-19.675, -3.987, 9.309], [-11.724, -1.414, 9.477], [-23.383, -5.896, 9.477], [-7.773, -2.988, 9.477], [-19.433, -7.47, 9.477], [-1.943, -0.747, 9.477], [-13.603, -5.229, 9.477], [-5.545, -0.08, 9.477], [-17.205, -4.562, 9.477], [-4.12, 2.014, 9.749], [-15.78, -2.468, 9.749], [-9.263, -2.014, 9.749], [-20.922, -6.496, 9.749], [-10.149, 0.209, 10.602], [-21.81, -4.272, 10.602], [-3.291, -0.23, 10.602], [-14.949, -4.712, 10.602], [-7.022, -2.153, 10.95], [-18.679, -6.636, 10.949], [-4.804, 0.741, 10.826], [-16.462, -3.74, 10.825], [-10.62, -1.524, 10.825], [-22.28, -6.003, 10.828], [-2.547, 3.626, 10.947], [-14.204, -0.863, 10.945], [-11.02, -3.258, 11.034], [-22.69, -7.732, 11.06], [-6.27, 1.752, 11.042], [-17.923, -2.723, 11.036], [-5.434, -0.474, 11.993], [-17.094, -4.952, 11.991], [-11.902, -1.047, 11.99], [-23.562, -5.519, 11.994], [-4.061, 1.588, 12.267], [-15.715, -2.889, 12.262], [-23.235, -8.912, 12.294], [-11.569, -4.426, 12.276], [-7.458, 2.262, 12.286], [-19.109, -2.219, 12.283], [-9.506, -1.644, 12.278], [-21.161, -6.126, 12.277], [-8.07, 0.52, 12.485], [-19.705, -3.968, 12.475], [-1.54, 0.93, 12.487], [-13.184, -3.528, 12.452], [-2.383, 3.26, 13.485], [-14.04, -1.205, 13.484], [-7.136, -1.78, 13.495], [-18.788, -6.272, 13.491], [-10.888, -3.592, 13.576], [-22.57, -8.093, 13.615], [-8.539, -0.823, 13.415], [-20.184, -5.306, 13.408], [-2.796, 1.614, 13.405], [-14.436, -2.855, 13.384], [-6.398, 2.099, 13.592], [-18.045, -2.373, 13.585], [-3.071, 0.865, 14.832], [-14.69, -3.626, 14.802], [-9.222, -0.443, 14.854], [-20.881, -4.906, 14.832], [-4.534, -0.805, 17.864], [-4.1, 1.929, 17.857], [-7.116, -1.8, 17.864], [-6.682, 0.936, 17.863], [-9.721, -2.801, 17.864], [-9.278, -0.063, 17.828], [-12.304, -3.792, 17.865], [-11.88, -1.063, 17.861], [-14.896, -4.792, 17.854], [-14.455, -2.049, 17.864], [-17.494, -5.783, 17.862], [-17.061, -3.047, 17.86], [-20.077, -6.782, 17.862], [-19.644, -4.039, 17.855], [-22.672, -7.775, 17.857], [-22.24, -5.035, 17.854], [-25.265, -8.775, 17.855], [-24.823, -6.03, 17.862], [-6.114, -0.558, 19.884], [-5.678, 2.181, 19.881], [-8.708, -1.548, 19.876], [-8.277, 1.176, 19.874], [-11.296, -2.551, 19.885], [-10.853, 0.187, 19.874], [-13.889, -3.548, 19.883], [-13.453, -0.81, 19.882], [-16.476, -4.541, 19.88], [-16.047, -1.799, 19.878], [-19.072, -5.536, 19.883], [-18.638, -2.802, 19.878], [-21.663, -6.531, 19.881], [-21.228, -3.793, 19.88], [-24.254, -7.532, 19.881], [-23.814, -4.79, 19.878], [-3.523, 0.438, 19.884], [-26.412, -5.784, 19.879], [-4.534, -0.805, 22.012], [-4.1, 1.934, 22.012], [-7.125, -1.801, 22.012], [-6.691, 0.938, 22.012], [-9.716, -2.797, 22.012], [-9.282, -0.058, 22.012], [-12.307, -3.793, 22.012], [-11.873, -1.054, 22.012], [-14.898, -4.789, 22.012], [-14.464, -2.05, 22.012], [-17.489, -5.785, 22.012], [-17.055, -3.046, 22.012], [-20.08, -6.781, 22.012], [-19.646, -4.042, 22.012], [-22.671, -7.777, 22.012], [-22.237, -5.038, 22.012], [-25.262, -8.773, 22.012], [-24.828, -6.034, 22.012], [-6.117, -0.556, 24.14], [-5.683, 2.183, 24.14], [-8.708, -1.552, 24.14], [-8.274, 1.187, 24.14], [-11.299, -2.548, 24.14], [-10.865, 0.191, 24.14], [-13.89, -3.544, 24.14], [-13.456, -0.805, 24.14], [-16.481, -4.54, 24.14], [-16.047, -1.801, 24.14], [-19.072, -5.536, 24.14], [-18.638, -2.797, 24.14], [-21.663, -6.532, 24.14], [-21.229, -3.793, 24.14], [-24.254, -7.528, 24.14], [-23.82, -4.789, 24.14], [-3.526, 0.44, 24.14], [-26.411, -5.785, 24.14]]}, "structure_relaxed_by_DFT": {"cell_angstrom": [[-1.723, 4.482, 0.0], [-23.319, -8.964, 0.0], [0.0, 0.0, 29.64]], "elements": ["F", "F", "F", "F", "F", "F", "Al", "Al", "Al", "Al", "F", "F", "F", "F", "F", "F", "F", "F", "F", "F", "F", "F", "Al", "Al", "Al", "Al", "F", "F", "F", "F", "F", "F", "F", "F", "F", "F", "F", "F", "Al", "Al", "Al", "Al", "F", "F", "F", "F", "F", "F", "F", "F", "F", "F", "F", "F", "Al", "Al", "Al", "Al", "F", "F", "F", "F", "F", "F", "F", "F", "F", "F", "F", "F", "Al", "Al", "Al", "Al", "F", "F", "F", "F", "F", "F", "F", "F", "F", "F", "F", "F", "Al", "Al", "Al", "Al", "F", "F", "F", "F", "F", "F", "Ru", "Ru", "Ru", "Ru", "Ru", "Ru", "Ru", "Ru", "Ru", "Ru", "Ru", "Ru", "Ru", "Ru", "Ru", "Ru", "Ru", "Ru", "Ru", "Ru", "Ru", "Ru", "Ru", "Ru", "Ru", "Ru", "Ru", "Ru", "Ru", "Ru", "Ru", "Ru", "Ru", "Ru", "Ru", "Ru", "Ru", "Ru", "Ru", "Ru", "Ru", "Ru", "Ru", "Ru", "Ru", "Ru", "Ru", "Ru", "Ru", "Ru", "Ru", "Ru", "Ru", "Ru", "Ru", "Ru", "Ru", "Ru", "Ru", "Ru", "Ru", "Ru", "Ru", "Ru", "Ru", "Ru", "Ru", "Ru", "Ru", "Ru", "Ru", "Ru"], "positions_angstrom": [[-9.545, -3.097, 5.5], [-21.205, -7.579, 5.5], [-5.054, 2.615, 5.503], [-16.714, -1.867, 5.503], [-7.877, 0.176, 6.797], [-19.537, -4.306, 6.797], [-4.026, -1.445, 6.904], [-15.685, -5.927, 6.904], [-11.508, 0.614, 6.903], [-23.168, -3.868, 6.903], [-1.625, 1.316, 6.797], [-13.285, -3.166, 6.797], [-11.884, -1.04, 6.922], [-23.544, -5.522, 6.922], [-5.413, -0.468, 6.921], [-17.072, -4.95, 6.921], [-6.192, 1.727, 7.905], [-17.852, -2.755, 7.905], [-10.993, -3.19, 7.902], [-22.653, -7.672, 7.902], [-3.051, -0.632, 8.058], [-14.711, -5.113, 8.058], [-0.953, 2.166, 8.077], [-12.613, -2.316, 8.077], [-6.809, -0.006, 8.078], [-18.469, -4.488, 8.078], [-10.241, 0.665, 8.059], [-21.901, -3.817, 8.059], [-7.124, -1.751, 8.369], [-18.784, -6.233, 8.369], [-2.355, 3.25, 8.37], [-14.015, -1.231, 8.37], [-1.512, 0.986, 9.309], [-13.172, -3.496, 9.309], [-8.015, 0.495, 9.309], [-19.675, -3.987, 9.309], [-11.724, -1.414, 9.477], [-23.383, -5.896, 9.477], [-7.773, -2.988, 9.477], [-19.433, -7.47, 9.477], [-1.943, -0.747, 9.477], [-13.603, -5.229, 9.477], [-5.545, -0.08, 9.477], [-17.205, -4.562, 9.477], [-4.12, 2.014, 9.749], [-15.78, -2.468, 9.749], [-9.263, -2.014, 9.749], [-20.922, -6.496, 9.749], [-10.158, 0.206, 10.576], [-21.818, -4.276, 10.576], [-3.299, -0.235, 10.575], [-14.958, -4.716, 10.575], [-7.008, -2.178, 10.934], [-18.665, -6.657, 10.93], [-4.803, 0.741, 10.848], [-16.464, -3.741, 10.846], [-10.621, -1.526, 10.848], [-22.282, -6.009, 10.846], [-2.551, 3.642, 10.928], [-14.212, -0.836, 10.93], [-11.041, -3.25, 11.048], [-22.702, -7.735, 11.043], [-6.272, 1.737, 11.053], [-17.931, -2.743, 11.048], [-5.437, -0.492, 11.973], [-17.093, -4.973, 11.973], [-11.917, -1.036, 11.973], [-23.575, -5.517, 11.973], [-4.022, 1.561, 12.27], [-15.683, -2.914, 12.262], [-23.245, -8.911, 12.307], [-11.586, -4.428, 12.309], [-7.465, 2.251, 12.315], [-19.123, -2.232, 12.311], [-9.493, -1.609, 12.274], [-21.149, -6.105, 12.258], [-8.084, 0.519, 12.531], [-19.737, -3.967, 12.513], [-1.542, 0.935, 12.497], [-13.202, -3.549, 12.509], [-2.38, 3.252, 13.468], [-14.039, -1.23, 13.469], [-7.143, -1.76, 13.479], [-18.8, -6.245, 13.469], [-10.877, -3.583, 13.57], [-22.541, -8.065, 13.569], [-8.56, -0.82, 13.485], [-20.219, -5.306, 13.46], [-2.786, 1.6, 13.463], [-14.454, -2.88, 13.462], [-6.372, 2.102, 13.576], [-18.03, -2.384, 13.571], [-3.075, 0.779, 14.836], [-14.76, -3.696, 14.834], [-9.336, -0.425, 14.86], [-21.007, -4.913, 14.827], [-4.543, -0.813, 17.841], [-4.103, 1.931, 17.844], [-7.12, -1.801, 17.839], [-6.686, 0.934, 17.84], [-9.721, -2.807, 17.842], [-9.278, -0.064, 17.829], [-12.301, -3.795, 17.843], [-11.885, -1.065, 17.843], [-14.895, -4.796, 17.836], [-14.454, -2.048, 17.848], [-17.495, -5.79, 17.841], [-17.065, -3.051, 17.841], [-20.074, -6.788, 17.847], [-19.638, -4.038, 17.844], [-22.676, -7.781, 17.839], [-22.243, -5.041, 17.838], [-25.259, -8.777, 17.837], [-24.824, -6.034, 17.844], [-6.118, -0.562, 19.855], [-5.683, 2.179, 19.855], [-8.707, -1.557, 19.853], [-8.275, 1.183, 19.849], [-11.297, -2.553, 19.857], [-10.865, 0.188, 19.852], [-13.89, -3.55, 19.857], [-13.454, -0.81, 19.856], [-16.48, -4.543, 19.854], [-16.049, -1.803, 19.854], [-19.071, -5.541, 19.858], [-18.636, -2.801, 19.854], [-21.664, -6.535, 19.857], [-21.23, -3.796, 19.857], [-24.255, -7.533, 19.855], [-23.818, -4.793, 19.853], [-3.526, 0.435, 19.857], [-26.411, -5.787, 19.854], [-4.535, -0.804, 21.941], [-4.101, 1.935, 21.941], [-7.126, -1.8, 21.941], [-6.692, 0.939, 21.941], [-9.717, -2.796, 21.941], [-9.283, -0.057, 21.941], [-12.308, -3.792, 21.941], [-11.874, -1.053, 21.941], [-14.899, -4.788, 21.941], [-14.465, -2.049, 21.941], [-17.49, -5.784, 21.941], [-17.056, -3.045, 21.941], [-20.081, -6.78, 21.941], [-19.647, -4.041, 21.941], [-22.672, -7.776, 21.941], [-22.238, -5.037, 21.941], [-25.264, -8.772, 21.941], [-24.829, -6.033, 21.941], [-6.118, -0.555, 24.068], [-5.684, 2.184, 24.068], [-8.709, -1.551, 24.068], [-8.275, 1.188, 24.068], [-11.3, -2.547, 24.068], [-10.866, 0.192, 24.068], [-13.891, -3.543, 24.068], [-13.457, -0.804, 24.068], [-16.482, -4.539, 24.068], [-16.048, -1.8, 24.068], [-19.073, -5.535, 24.068], [-18.639, -2.796, 24.068], [-21.664, -6.531, 24.068], [-21.23, -3.792, 24.068], [-24.255, -7.527, 24.068], [-23.821, -4.788, 24.068], [-3.527, 0.441, 24.068], [-26.412, -5.784, 24.068]]}, "run_times": ["search of a film's placings with PET-MAD (168 atoms): 132 s on 16 vCPUs (AMD EPYC).", "r²SCAN+rVV10 relaxation of a slab, 5 runs (72 to 168 atoms): 73 to 284 s each on 16 vCPUs (AMD EPYC, Intel Xeon).", "r²SCAN+rVV10 levels of a slab (168 atoms): 119 s on 16 vCPUs (AMD EPYC)."]}